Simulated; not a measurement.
{"formula": "SrIrPdGa2", "space_group": "P4/nmm", "property": "Mössbauer parameters", "of": {"nucleus": "193Ir"}, "method": {"name": "r²SCAN", "program": "dft", "known_error": "These runs use's own PAW data, which differ from the ground state's."}, "notes": ["Spin–orbit coupling is left out, which can move the gradients at and beside Ir. In our tests it moved some heavy elements' by next to nothing, and Bi's in Bi₂Se₃ by over half."], "structure": {"origin_choice": 2, "cell": {"a": 4.361, "c": 10.248}, "sites": [["Sr", "2c", 0.25, 0.25, 0.2365], ["Ir", "2a", 0.75, 0.25, 0], ["Pd", "2c", 0.25, 0.25, 0.6277], ["Ga", "2b", 0.75, 0.25, 0.5], ["Ga", "2c", 0.25, 0.25, 0.8819]], "relaxed_in": "r²SCAN", "starting_structure": "a calculated one from the Open Quantum Materials Database"}, "values": {"sites": {"Ir": {"isomer_shift_mm_per_s": -0.23, "quadrupole_splitting_mm_per_s": 3.88, "Vzz_1e21_V_per_m2": 25.2, "asymmetry": 0, "Vzz_axis": "along c"}}}, "ground_state": {"method": "r²SCAN", "program": "dft", "energy_above_hull_meV_per_atom": 33, "magnetic_order": "none"}, "notes_on_the_results": {"notes": ["The parameters are for atoms at rest. Velocities are for the γ ray of 73 keV. The splitting has the sign of eQVzz, for the ground level's tabulated quadrupole moment Q of +751 mb (Stone, IAEA, INDC(NDS)-0833, 2021).", "By Löwdin's projections in the DFT code, Ir's d orbitals hold 8.15 electrons, and dxy + dx²−y² − (dxz + dyz)/2 − dz² is −0.23, with z along the axis of Vzz. These counts move charge from anions to cations, so they compare only between sites with like neighbours, and to about 0.03 electron. A positive imbalance makes Vzz more positive, but uneven p orbitals, which aren't counted, often outweigh it.", "The isomer shift is against Ir metal, from the density at the nucleus by a straight line that is fitted to the measured shifts of 7 sites. So few sites make the known error itself unsure, and five of them are complex ions, which we calculated in salts of our own choice."]}, "run_times": {"this_property": ["r²SCAN single point with electric field gradients (10 atoms, 2,028 k-points): 80 s on 4 vCPUs (Intel Xeon).", "r²SCAN single point with electric field gradients on a coarser k-mesh as a check (10 atoms, 968 k-points): 46 s on 4 vCPUs (Intel Xeon).", "r²SCAN single point (10 atoms, 432 k-points): 33 s on 4 vCPUs (AMD EPYC).", "Together these used 11 vCPU-minutes."]}}